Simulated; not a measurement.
{"formula": "Y2Ga3Al3", "space_group": "Pmmm", "property": "Bader charges", "method": {"name": "r²SCAN, with Bader's analysis of the density", "program": "our DFT code", "known_error": "In our tests on over 100 crystals, our DFT code's and VASP's mean charges of an element differed by 0.01 e in the median, and by about 0.3 e at most, in perchlorates, where our DFT code's match a calculation with all the electrons."}, "notes": ["Sites are numbered by element in the order of the structure's list, and are given only where an element's atoms differ by 0.05 e or more.", "A Bader charge is not an oxidation state: in a salt it's usually smaller, and in an alloy it also counts how the atoms share the space.", "Our own script averages the atoms' charges, and gives any maximum of the density on a bond between two like atoms of a non-metal or metalloid to those atoms.", "Electrons between the atoms, as in an electride, count as an atom's unless the density has a maximum there."], "structure": {"cell": {"a": 4.248, "b": 4.268, "c": 8.4}, "sites": [["Y", "2q", 0, 0, 0.2471], ["Ga", "1b", 0.5, 0, 0], ["Ga", "1d", 0.5, 0, 0.5], ["Ga", "1e", 0, 0.5, 0], ["Al", "1g", 0, 0.5, 0.5], ["Al", "2t", 0.5, 0.5, 0.2538]], "relaxed_in": "r²SCAN", "starting_structure": "a calculated one from the Alexandria database"}, "values": {"mean_charges_e": {"Y": 1.37, "Ga": -0.78, "Al": -0.13}, "charges_of_unlike_sites_e": {"Ga1": -0.72, "Ga2": -0.92, "Ga3": -0.7, "Al1": -0.21, "Al2": -0.09}, "mean_basin_volumes_Å3": {"Y": 15.3, "Ga": 21.7, "Al": 18.9}}, "ground_state": {"method": "r²SCAN", "program": "our DFT code", "energy_above_hull_meV_per_atom": 72, "magnetic_order": "none"}, "run_times": {"this_property": ["Our DFT code, r²SCAN single point with Bader charges (8 atoms, 600 k-points): 20 s on 4 vCPUs (AMD EPYC)."]}}